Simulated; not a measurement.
{"defect": "a vacancy of O", "place": "1.0 Å into the amorphous Al₂O₃ from interface 2, orthorhombic HfO₂(100) over amorphous Al₂O₃", "stack": "orthorhombic HfO₂(100) on amorphous Al₂O₃", "series": ["the O vacancy in a stack of orthorhombic HfO₂(100) on amorphous Al₂O₃, by its depth at interface 2, orthorhombic HfO₂(100) over amorphous Al₂O₃"], "model": "The clean cell has 285 atoms and is 11.3 × 11.3 Å in the plane. It repeats 13 Å of orthorhombic HfO₂ and 11 Å of amorphous Al₂O₃, with no vacuum. The periodic stack has 13 Å of orthorhombic HfO₂(100), at its own lattice, and 11 Å of amorphous Al₂O₃, with two abrupt interfaces and no hydrogen. The crystal's longest axis is normal to the interfaces, so it is polarised along them, and not across them. The glass was melted and quenched between the crystal's faces, with springs to keep the crystal whole, on the learned potential NEP89, and then annealed on the learned potential PET-MAD, while a restraint kept the layers from polarising along the normal. This one was chosen from 8 that r²SCAN relaxed, by their energies, gaps, built-in fields and odd coordinations. r²SCAN aged it by keeping whichever of 280 local disturbances lowered it, and relaxed its atoms and its period. It is one model of many possible local structures.", "method": "Plane-wave PAW DFT in our DFT code, with waves that fade out about a cutoff of 510 eV and end at 561, the one k-point (¼, ¼, ¼) and 0.01 eV of Gaussian smearing. The meta-GGA r²SCAN and the screened hybrid HSE06 each relaxed all the atoms, at a fixed lattice. The learned potential PET-MAD, which knows no charge, relaxed 44 starts near this site and proposed 6 forms. Rough neutral single points, and then the relaxed states' orbitals, suggested which charges could be stable with the Fermi level between about 0.0 and 6.2 eV on HSE06's scale below. No charge past ±4 was tried, nor past ±2 in a cell that differs from the clean one only by an O atom or an added H. r²SCAN relaxed the likeliest forms, and some that were built by rule, with the charge +2, +1, 0 or −1. In each charge that it held, it also relaxed any new form among the lowest two that another learned potential found from those forms and 32 or more distortions. That search had two rounds, whose starts and forms are counted together, repeats included. The second had more and other distortions, and handed up to twice as many forms to r²SCAN. HSE06 relaxed the lowest of them and further starts, with the charge +2, +1 or 0. Each charge's lowest state was then solved again, in every functional, with a free spin and a search for lower electronic states. A charge counts only if it stays at the defect. Its periodic images are removed by this study's own solution of Komsa and Pasquarello's model, with a Gaussian charge and a fitted dipole between layers of calculated permittivity, lined up at the far atoms. As a check, HSE06 relaxed each state again in a cell of twice the area, without that search. A layer's band edges are calculated apart, in the same functional on a k-mesh, and lined up by the potential at its inner atoms. They are the bulk material's, and lack a thin layer's confinement, though a monolayer's are those of the lone sheet. A crystal's have r²SCAN's shift from spin–orbit coupling, which nothing else has, and a glass's lie in the tails of its bands. No energy has vibrations or temperature.", "known_errors": "Against 10 measured levels of dangling bonds at Si and SiC under SiO₂, HSE06 was 0.58 eV off on average (28% of the gap). That failed our check, as it did no better between like cases than predicting no change. On Si its +1/0 levels were on average 0.31 eV too low (28%), and its 0/−1 levels 0.13 eV too high (12%). On SiC those of a C adatom over a second-layer C, which may not be the measured centre, were 2.01 eV too high (62%). Against 46 measured levels of main-group defects in bulk crystals, placed in the middle of such stacks' channels, HSE06 gave a value for 43, and was 0.13 eV off on average (7% of the gap). That missed our marks, but beat predicting no change between like cases. Against 24 measured levels of transition metals placed likewise, HSE06 was 0.18 eV off on average (13% of the gap). That passed our check. Against 9 measured levels in insulators, which are less surely assigned, HSE06 gave a value for 7, and was 0.54 eV off on average (8% of the insulator's calculated gap), mostly too low. That missed our marks, but beat predicting no change between like cases. Against 36 measured valence offsets at insulators, HSE06 was 0.73 eV off on average (36% of their size), mostly too low. That missed our marks, but beat predicting no change between like cases. HSE06's isotropic hyperfine couplings were a median of 22% from 9 measured ones. That missed our marks, but beat predicting no change between like cases. This stack's HSE06 barrier for electrons from orthorhombic HfO₂ into amorphous Al₂O₃, as a mean over its interfaces, is 0.45 eV (164%) under the difference of their measured barriers on Si, and has the opposite sign, so which side's band edge is the higher is probably wrong here. A 4×4 k-mesh moved r²SCAN's formation energies of seven defects by up to 0.03 eV (about 1%) in a stack on Si that is 12 Å wide, and a Si vacancy's by 0.18 eV (about 5%) in one of 11 Å. The search for forms had one round unless the method says two, and it can miss a lower one, above all in a glass. After one round, a harder search put some charge over 0.1 eV lower in r²SCAN in 18 of 70 random defects, by 0.55 eV on average (19% of those formation energies) and up to 1.3. After two, a third round did so in 8 of 50 others, by 0.47 eV on average (23% of those formation energies) and up to 1.0. A state with fewer than two unpaired electrons had our DFT code's light search for lower electronic states, and its standard one lowered none of 180 such states. In 139 defects, VASP's r²SCAN levels on the same structures differed by 0.02 eV on average (0.8% of the first layer's HSE06 gap).", "notes": ["No vacancy was annealed. An ionic glass can close up around an ionised one, so charge +2 may reach lower forms, which would raise its levels. In two bulk cells of amorphous IGZO, anneals gained 0.5 to 0.9 eV, though much of that may have been the glass's own ageing.", "In HSE06 the valence band of amorphous Al₂O₃ reaches into the gap of orthorhombic HfO₂, to 0.47 eV, so a level or a Fermi level under that lies in that band.", "In HSE06 the conduction band of amorphous Al₂O₃ reaches into the gap of orthorhombic HfO₂, to 5.90 eV, so a level or a Fermi level over that lies in that band."], "conventions": "Edges, levels and orbitals count from each functional's own valence edge of orthorhombic HfO₂, where that layer comes nearest to the defect. A formation energy has the Fermi level there, and exchanges atoms with O₂ molecules. Atoms keep their numbers in the clean stack. The near atoms' places count from the defect's centre, with z across the layers. Each is at its periodic image nearest that, so a bond may cross the cell's edge. An IAO charge is an atom's charge in our DFT code's intrinsic atomic orbitals. A distortion includes any shift of whole layers against each other, which so small a cell can exaggerate.", "the_site_in_the_clean_stack_in_HSE06": {"atoms": [{"atom": "O148", "bonds_angstrom": ["Al 1.791", "Al 1.909", "Hf 2.210"], "bond_angles_degrees": [103.8, 113.2, 113.4], "iao_charge": -0.86}], "distances_between_its_neighbours_angstrom": [2.91, 3.35, 3.45]}, "band_edges_eV": {"HSE06": {"orthorhombic HfO₂": {"valence": 0.0, "conduction": 6.03}, "amorphous Al₂O₃": {"valence": 0.47, "conduction": 5.9}}, "HISS": {"orthorhombic HfO₂": {"valence": 0.0, "conduction": 6.91}, "amorphous Al₂O₃": {"valence": 0.46, "conduction": 6.97}}, "TASK": {"orthorhombic HfO₂": {"valence": 0.0, "conduction": 5.81}, "amorphous Al₂O₃": {"valence": 0.56, "conduction": 6.68}}, "r²SCAN": {"orthorhombic HfO₂": {"valence": 0.0, "conduction": 4.89}, "amorphous Al₂O₃": {"valence": 0.52, "conduction": 4.89}}, "G₀W₀ from HSE06, in the bulk crystal, on HSE06's scale, with no like correction to the defect's levels": {"known_error": "G₀W₀'s edges aren't shown to be better than the hybrids'. It has no vertex terms or vibrations, its gap of Si is 1.41 eV, or 26% over the 1.12 measured at room temperature, and a start from r²SCAN made seven crystals' gaps 6 to 15% narrower.", "orthorhombic HfO₂": {"valence": -0.82, "conduction": 6.08}}}, "lowest held charges as the Fermi level rises through the gap of orthorhombic HfO₂": {"HSE06": ["+2", "+1", "0"], "HISS": ["+2", "+1", "0"], "TASK": ["+2", "+1", "0"], "r²SCAN": ["+2", "+1", "0"]}, "charge_transition_levels": [{"charges": "+2/+1", "eV": {"HSE06": 3.43, "HISS": 4.08, "TASK": 3.02, "r²SCAN": 2.61}, "against orthorhombic HfO₂": {"in the gap": ["HSE06", "HISS", "TASK", "r²SCAN"]}, "in_HSE06": {"both_charges_can_be_the_lowest": true, "mass_weighted_distortion_angstrom_root_u": 3.9, "from the edges of orthorhombic HfO₂, eV": {"over_valence": 3.43, "under_conduction": 2.6}, "from the edges of amorphous Al₂O₃, eV": {"over_valence": 2.97, "under_conduction": 2.47}, "at the fixed atoms of charge +2": {"vertical_level_eV": 4.97, "relaxation_energy_eV": 1.54}, "at the fixed atoms of charge +1": {"vertical_level_eV": 1.81, "relaxation_energy_eV": 1.62}, "eV in a cell of twice the area": 3.43}}, {"charges": "+1/0", "eV": {"HSE06": 3.8, "HISS": 4.54, "TASK": 3.4, "r²SCAN": 3.07}, "against orthorhombic HfO₂": {"in the gap": ["HSE06", "HISS", "TASK", "r²SCAN"]}, "in_HSE06": {"both_charges_can_be_the_lowest": true, "mass_weighted_distortion_angstrom_root_u": 4.8, "from the edges of orthorhombic HfO₂, eV": {"over_valence": 3.8, "under_conduction": 2.23}, "from the edges of amorphous Al₂O₃, eV": {"over_valence": 3.33, "under_conduction": 2.1}, "at the fixed atoms of charge +1": {"vertical_level_eV": 5.13, "relaxation_energy_eV": 1.33}, "at the fixed atoms of charge 0": {"vertical_level_eV": 2.31, "relaxation_energy_eV": 1.49}, "eV in a cell of twice the area": 3.79}}], "U = E(q+1) + E(q−1) − 2E(q), in eV, by q": {"+1": {"HSE06": 0.37, "HISS": 0.46, "TASK": 0.38, "r²SCAN": 0.46}}, "charge_states": [{"charge": "+2", "formation_energy_eV": {"HSE06": -0.82, "HISS": -1.74, "r²SCAN": 1.04}, "in_HSE06": {"net_spin_moment_mu_B": 0, "atoms": [{"atom": "Al176", "bonds_angstrom": {"O256": 1.699, "O259": 1.724, "O239": 1.794, "O279": 1.885}, "bond_angles_degrees": [89.1, 89.4, 103.4, 104.1, 111.1, 156.5], "iao_charge": 1.37, "iao_charge_in_the_clean_stack": 1.31}, {"atom": "Al166", "bonds_angstrom": {"O276": 1.793, "O135": 1.845, "O275": 1.881, "O132": 1.922, "O279": 1.931}, "iao_charge": 1.27, "iao_charge_in_the_clean_stack": 1.24}, {"atom": "Hf2", "bonds_angstrom": {"O124": 1.982, "O117": 2.034, "O280": 2.041, "O109": 2.054, "O142": 2.123}, "iao_charge": 1.62, "iao_charge_in_the_clean_stack": 1.68}], "distances_across_the_defect_angstrom": {"Al176–Al166": 3.36, "Al166–Hf2": 3.97, "Al176–Hf2": 4.02}, "largest_move_of_a_host_atom_angstrom": {"within 5 Å": 0.39, "beyond": 0.22}, "localised_orbitals": [{"eV": 4.69, "spin": "both", "filling": 0.0, "share_on_the_near_atoms": 0.84, "largest_shares": {"Al176": 0.22, "Hf2": 0.11, "Al166": 0.09, "O132": 0.08}}], "included_correction_for_periodic_images_eV": 0.28, "near_atoms_angstrom": {"Al176": [-1.21, -0.83, -1.58], "Al166": [1.65, -1.48, 0.04], "O132": [0.12, -1.99, 1.08], "O279": [0.33, -1.88, -1.3], "O280": [-1.06, 1.92, 1.09], "Hf2": [-1.11, 0.27, 2.29], "O239": [-2.26, 0.62, -1.44], "O206": [1.27, 2.39, -0.93], "Al163": [-0.17, 2.97, -0.05], "O275": [2.83, -0.37, -0.92], "O124": [0.74, 0.08, 2.96], "O142": [-2.85, -0.16, 1.15], "O259": [-2.16, -2.08, -0.86], "Al199": [-0.81, -3.04, -0.23], "O135": [2.7, -0.92, 1.45], "O133": [1.68, 2.64, 1.58], "O256": [-1.05, -1.06, -3.25], "O276": [2.42, -2.97, -0.59], "O109": [-1.34, 1.67, 3.77], "O117": [-2.38, -0.64, 3.59]}}, "change of HSE06's formation energy in a cell of twice the area, eV": 0.0}, {"charge": "+1", "formation_energy_eV": {"HSE06": 2.61, "HISS": 2.34, "r²SCAN": 3.65}, "in_HSE06": {"net_spin_moment_mu_B": 1, "atoms": [{"atom": "Al176", "bonds_angstrom": {"O256": 1.756, "O259": 1.776, "O239": 1.84, "O279": 2.093}, "bond_angles_degrees": [81.2, 81.6, 97.7, 99.6, 101.6, 176.7], "iao_charge": 1.04, "iao_charge_in_the_clean_stack": 1.31}, {"atom": "Al166", "bonds_angstrom": {"O276": 1.826, "O135": 1.882, "O275": 1.915, "O279": 1.92, "O132": 1.929}, "iao_charge": 1.2, "iao_charge_in_the_clean_stack": 1.24}, {"atom": "Hf2", "bonds_angstrom": {"O124": 2.003, "O280": 2.036, "O117": 2.067, "O142": 2.12, "O109": 2.129, "O132": 2.772}, "iao_charge": 1.61, "iao_charge_in_the_clean_stack": 1.68}], "distances_across_the_defect_angstrom": {"Al176–Al166": 3.15, "Al176–Hf2": 3.62, "Al166–Hf2": 3.82}, "largest_move_of_a_host_atom_angstrom": {"within 5 Å": 0.24, "beyond": 0.1}, "hirshfeld_spins": {"Al176": 0.36, "Hf2": 0.13, "Al166": 0.11}, "hyperfine_couplings_MHz": [{"atom": "Al176", "isotope": "Al-27", "isotropic": 618.5, "principal_values": [589.3, 590.1, 676.1]}, {"atom": "O279", "isotope": "O-17", "isotropic": -68.9, "principal_values": [-82.4, -62.3, -62.2]}, {"atom": "O132", "isotope": "O-17", "isotropic": -52.5, "principal_values": [-65.3, -46.3, -45.9]}, {"atom": "O239", "isotope": "O-17", "isotropic": -44.1, "principal_values": [-54.9, -38.8, -38.6]}], "localised_orbitals": [{"eV": 2.48, "spin": "up", "filling": 1.0, "share_on_the_near_atoms": 0.91, "largest_shares": {"Al176": 0.38, "Al166": 0.09, "Hf2": 0.08, "O132": 0.07}}, {"eV": 4.81, "spin": "down", "filling": 0.0, "share_on_the_near_atoms": 0.86, "largest_shares": {"Al176": 0.28, "Hf2": 0.13, "Al166": 0.11, "O132": 0.07}}], "included_correction_for_periodic_images_eV": 0.06, "near_atoms_angstrom": {"Al176": [-1.14, -0.63, -1.35], "Al166": [1.57, -1.46, 0.01], "O132": [0.1, -2.04, 1.1], "Hf2": [-1.09, 0.23, 2.17], "O279": [0.35, -2.1, -1.32], "O280": [-1.1, 1.97, 1.11], "O239": [-2.38, 0.73, -1.43], "O206": [1.29, 2.44, -0.95], "Al163": [-0.17, 2.95, -0.06], "O275": [2.83, -0.37, -0.95], "O259": [-2.14, -2.01, -0.86], "O124": [0.74, 0.06, 2.97], "O142": [-2.91, -0.13, 1.14], "O135": [2.68, -0.88, 1.43], "Al199": [-0.83, -3.06, -0.28], "O256": [-1.04, -0.95, -3.08], "O133": [1.66, 2.64, 1.57], "O276": [2.46, -2.96, -0.52], "O109": [-1.32, 1.65, 3.73], "O117": [-2.36, -0.66, 3.54]}}, "change of HSE06's formation energy in a cell of twice the area, eV": 0.0}, {"charge": "0", "formation_energy_eV": {"HSE06": 6.41, "HISS": 6.88, "r²SCAN": 6.72}, "in_HSE06": {"net_spin_moment_mu_B": 0, "atoms": [{"atom": "Al176", "bonds_angstrom": {"O256": 1.815, "O259": 1.842, "O239": 1.869, "O279": 2.245, "Hf2": 3.271}, "iao_charge": 0.81, "iao_charge_in_the_clean_stack": 1.31}, {"atom": "Al166", "bonds_angstrom": {"O276": 1.918, "O135": 1.93, "O279": 1.93, "O132": 1.989, "O275": 1.99}, "iao_charge": 1.06, "iao_charge_in_the_clean_stack": 1.24}, {"atom": "Hf2", "bonds_angstrom": {"O124": 2.027, "O280": 2.038, "O142": 2.119, "O117": 2.141, "O109": 2.325, "O132": 2.538, "Al176": 3.271}, "iao_charge": 1.58, "iao_charge_in_the_clean_stack": 1.68}], "distances_across_the_defect_angstrom": {"Al176–Al166": 2.91, "Al176–Hf2": 3.27, "Al166–Hf2": 3.49}, "largest_move_of_a_host_atom_angstrom": {"within 5 Å": 0.16, "beyond": 0.09}, "localised_orbitals": [{"eV": 2.84, "spin": "both", "filling": 1.0, "share_on_the_near_atoms": 0.92, "largest_shares": {"Al176": 0.35, "Al166": 0.14, "Hf2": 0.11, "O132": 0.07}}], "included_correction_for_periodic_images_eV": 0.0, "near_atoms_angstrom": {"Al176": [-1.08, -0.49, -1.22], "Al166": [1.43, -1.33, -0.02], "Hf2": [-1.03, 0.12, 1.99], "O132": [0.0, -2.05, 1.17], "O280": [-1.11, 1.97, 1.13], "O279": [0.32, -2.24, -1.32], "O239": [-2.42, 0.8, -1.42], "Al163": [-0.13, 2.92, -0.03], "O206": [1.34, 2.49, -0.97], "O275": [2.84, -0.32, -0.99], "O259": [-2.15, -1.95, -0.88], "O124": [0.74, 0.06, 2.99], "O135": [2.64, -0.81, 1.39], "O142": [-2.94, -0.12, 1.12], "Al199": [-0.9, -3.07, -0.3], "O256": [-0.99, -0.86, -2.99], "O133": [1.64, 2.65, 1.54], "O276": [2.44, -2.9, -0.46], "O117": [-2.33, -0.69, 3.48], "O109": [-1.32, 1.64, 3.73]}}, "change of HSE06's formation energy in a cell of twice the area, eV": -0.01}], "to_add_to_HSE06's_formation_energies_eV": {"with O from amorphous Al₂O₃ that is in equilibrium with the element Al": -5.0}, "charges_tried_and_not_held": {"r²SCAN": {"−1": "an electron lay in the stack's own empty states, wholly or in part"}}, "agreement_of_the_functionals": {"formation_energies_of_one_sign": "2 of 3"}, "run_times": ["r²SCAN relaxation in our DFT code, 7 runs (284 to 285 atoms): 126 to 2,502 s each on 16 vCPUs (AMD EPYC, Intel Xeon, Intel Xeon Platinum 8124M).", "search of the defect's forms with the learned potential PET-MAD, 2 runs (284 atoms): 341 to 479 s each on 16 vCPUs (AMD EPYC, Intel Xeon).", "r²SCAN single point with a search for lower states in our DFT code, 4 runs (284 to 285 atoms): 285 to 1,056 s each on 16 vCPUs (AMD EPYC, Intel Xeon).", "r²SCAN rough single points on the proposed forms in our DFT code, 2 runs (284 atoms): 163 to 181 s each on 16 vCPUs (AMD EPYC, Intel Xeon).", "relaxations with a learned potential, and not DFT, 6 runs (284 atoms): 7 to 18 s each on one shared H100.", "HSE06 relaxation in our DFT code, 4 runs (284 to 285 atoms): 372 to 907 s each on 32 vCPUs (AMD EPYC, Intel Xeon).", "HSE06 single point with a search for lower states in our DFT code (285 atoms): 61 s on one H200.", "HSE06 single point with a search for lower states in our DFT code, 3 runs (284 atoms): 1,007 to 1,972 s each on 32 vCPUs (AMD EPYC).", "HISS single point with a search for lower states in our DFT code, 3 runs (284 atoms): 74 to 83 s each on one H100.", "HISS single point with a search for lower states in our DFT code (285 atoms): 80 s on one H200.", "TASK single point with a search for lower states in our DFT code, 3 runs (284 atoms): 19 to 29 s each on one H100.", "TASK single point with a search for lower states in our DFT code (285 atoms): 379 s on 16 vCPUs (AMD EPYC).", "HSE06 single point with a search for lower states in our DFT code, 4 runs (284 atoms): 54 to 82 s each on one H100.", "HSE06 relaxation in our DFT code, 4 runs (569 to 570 atoms): 36 to 115 s each on one H100."]}